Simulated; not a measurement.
{"formula": "Na3Pa2PuTe6", "space_group": "C2/m", "property": "magnetic ordering temperature, exchange couplings and magnons", "method": {"name": "r²SCAN+rVV10 fit to collinear orders' energies, with a classical Monte Carlo", "program": "The DFT code and UppASD 6.0.2", "known_error": "Our tests had too few crystals with such spins to give its error."}, "notes": ["These values belong to the calculated collinear order, which may well not be the real one, and another order would have others.", "The Curie–Weiss temperature is much rougher than an ordering temperature, and can have the wrong sign where couplings compete.", "The remaining notes are on the crystal's structure and ground state.", "Few compounds of Pa have been made, so a missing competing phase is likelier than usual.", "A partly filled 5f shell has several states in r²SCAN, and a calculation can end in one that is up to 0.1 eV per atom above the lowest, with another gap and another ranking of the magnetic orders.", "The ground state's moments on protactinium and plutonium are the spins alone, without the orbital moments that spin–orbit coupling brings. The real moments on protactinium and plutonium, and their order, may be quite different, or they may vanish.", "The ground state's band edges weren't searched for again with spin–orbit coupling, so its gap with that may be too wide. The ground state's two gaps alone don't show whether spin–orbit coupling has inverted the bands.", "r²SCAN+rVV10 can choose the wrong magnetic order, or give one to a crystal that really has none."], "caution": "Some of these results are doubtful; see the notes after them.", "values": {"neel_temperature_K": null}, "structure": {"cell": {"a": 7.605, "b": 13.172, "c": 8.007, "beta": 108.46}, "sites": [["Na", "2a", 0, 0, 0], ["Na", "4g", 0, 0.3353, 0], ["Pa", "4h", 0, 0.1668, 0.5], ["Pu", "2d", 0, 0.5, 0.5], ["Te", "4i", 0.2426, 0, 0.7434], ["Te", "8j", 0.2504, 0.3307, 0.7433]], "relaxed_in": "r²SCAN+rVV10", "starting_structure": "a calculated one from the Alexandria database"}, "ground_state": {"method": "r²SCAN+rVV10", "program": "dft", "energy_above_hull_meV_per_atom": 13, "magnetic_order": "antiferromagnetic", "kind_of_order_is_decided_in_this_method": false}, "notes_on_the_results": {"notes": ["The fit is too poor for any of the figures below to be given as a value. Such a misfit comes from couplings of more than two spins, from orbitals that are filled differently in different orders, or from longer couplings than could be fitted.", "The couplings are from the energies of collinear orders, with the relaxed crystal held. 23 runs were made, in cells of up to 24 atoms, of which 2 are left out, for moments that changed their sizes or directions. The k-meshes have 30 to 60 points.", "They are fitted to E = −Σ J e·e over pairs of unit vectors, so a positive J favours parallel spins. There are 8 couplings, out to 8.0 Å, which take in those of longer bonds. Of the couplings, 3 are too small to tell from none, and taken as none. The fit has no separate term for 4 bonds within that reach, the shortest at 7.60 Å, so their couplings are either missing or taken in by others. The fit misses the energies by 7.5 meV per spin, where those energies span 120 meV per spin. The spins are Pa 1.6 and Pu 5.9 μB, by the orders' net moments. Spin–orbit coupling is left out, and the functional describes the f moments of Pa and Pu badly, so what follows may be far from the truth.", "The chief couplings in meV, each with the first atom's number of such neighbours: Pa–Pa +31.6 (1 at 4.39 Å), +22.7 (2 at 4.39 Å), −16.2 (2 at 7.61 Å); Pa–Pu +30.4 (2 at 4.39 Å), +17.1 (1 at 4.39 Å).", "All of one atom's couplings add up to: Pa +123, Pu +156 meV.", "In the model this order is stable against every small turn, so no spiral, canting or other order lies lower.", "In a classical Monte Carlo (UppASD) it orders at 181 K, against 521 K in mean field. In one direction its order has next to no stiffness, since its layers or chains are hardly coupled or since couplings cancel, and a lone layer or chain of such spins never quite orders. So the Monte Carlo's figure is only an estimate: the temperature at which the order spreads across the finite sample that was simulated, or across one of its layers. Whether and where the real crystal orders would depend on its anisotropy and on quantum fluctuations, which are left out. The Curie–Weiss temperature is +302 K for these classical spins.", "Magnons, by UppASD's linear spin-wave theory without anisotropy: their band is 296 meV wide, and a softer mode lies below the long waves, so no speed is given for them.", "With the same couplings, quantum spins that all had one S would have mean-field and Curie–Weiss temperatures (S + 1)/S times as large as these classical ones. But the model's moments differ in size, and if the real spins do too, no such factor holds.", "The remaining notes are on the crystal's structure and ground state.", "The magnetic order is undecided, since the lowest states are too close to rank with confidence.", "In r²SCAN+rVV10, a gap as narrow as this crystal's is often half the real one, or less."]}, "run_times": {"this_property": ["r²SCAN+rVV10 single point, 23 runs (spin-polarised): from 82 s (12 atoms, 60 k-points) to 82 min (24 atoms, 32 k-points) on 16 vCPUs, summing to 7.3 h.", "r²SCAN+rVV10 single point, with its SCF unconverged (24 atoms, 30 k-points, spin-polarised): 6.9 min on 16 vCPUs (Intel Xeon).", "UppASD, classical Heisenberg Monte Carlo temperature scan with the model's ground state and spin waves (6 spins and 22 couplings per cell, supercells of some thousands of spins): 29 s on 16 vCPUs (Intel Xeon).", "Together these used 118 vCPU-hours."]}}